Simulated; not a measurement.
{"formula": "TiNb2Mo6", "space_group": "P-1", "property": "plasma frequency and Fermi velocity", "method": {"name": "r²SCAN", "program": "The DFT code and BoltzTraP2 26.3.1", "known_error": "In our tests on 28 metals, its plasma frequencies missed the measured ones by 13% in the median and were mostly too high, most of all in the magnets Fe and FeSn, at 1.7 and 2.6 times the measured."}, "notes": ["BoltzTraP2 interpolated the bands from 5890 irreducible k-points. The sums over the Fermi surface are at 300 K, without spin–orbit coupling. The plasma frequency is Drude's, unscreened. All electrons are taken to have one mean free path λ, which isn't calculated. Correlations that make electrons heavier are left out."], "structure": {"cell": {"a": 2.8, "b": 6.874, "c": 7.745, "alpha": 100.96, "beta": 90.16, "gamma": 97.89}, "sites": [["Ti", "1a", 0, 0, 0], ["Nb", "2i", 0.1138, 0.3321, 0.5577], ["Mo", "2i", 0.233, 0.6681, 0.1083], ["Mo", "2i", 0.3431, 0.002, 0.6698], ["Mo", "2i", 0.4524, 0.3314, 0.2168]], "relaxed_in": "r²SCAN", "starting_structure": "a calculated one from the Alexandria database"}, "values": {"plasma_frequency_eV": 6.42, "rms_fermi_velocity_1e5_m_per_s": 6.51, "resistivity_times_mean_free_path_1e-16_ohm_m2": 8.55, "lowest_plasma_frequency_eV": 5.39, "highest_plasma_frequency_eV": 7.4, "resistivity_times_mean_free_path_along_best_axis_1e-16_ohm_m2": 6.54, "resistivity_times_mean_free_path_along_worst_axis_1e-16_ohm_m2": 11.5}, "ground_state": {"method": "r²SCAN", "program": "dft", "energy_above_hull_meV_per_atom": 44, "magnetic_order": "none"}, "notes_on_the_results": {"notes": ["The plasma frequency is 7.40 eV at 8° from a, 6.31 at 10° from [01−1] and 5.39 at 17° from [111], with a root mean square of 6.42. On their own k-mesh, these sums have 0.60 states per eV and atom at the Fermi level.", "The resistivity times λ is 6.54 × 10⁻¹⁶ Ω m² at 6° from a, 9.00 at 9° from [01−1] and 11.5 at 16° from [111], with a harmonic mean of 8.55."]}, "run_times": {"this_property": ["r²SCAN single point with band energies, 12 runs (9 atoms, 320 k-points): from 15 s (bands at 254 k-points) to 31 s (bands at 1,021 k-points) on 16 vCPUs (AMD EPYC), summing to 4.4 min.", "BoltzTraP2, band interpolation and Boltzmann transport, 3 runs (9 atoms, 9 bands): from 10 s (254 irreducible k-points) to 32 s (2,042 irreducible k-points) on 4 vCPUs (AMD EPYC), summing to 56 s.", "BoltzTraP2, band interpolation and Boltzmann transport (9 atoms, 9 bands, 5,890 irreducible k-points): 75 s on 32 vCPUs (Intel Xeon).", "Together these used 1.9 vCPU-hours."]}}